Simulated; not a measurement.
{"formula": "Sc2FeSi2", "space_group": "P4/mbm", "property": "band gap", "method": {"name": "HSE06, without phonons or spin–orbit coupling", "program": "dft", "known_error": "In our tests HSE06 closed several narrow gaps, of up to 0.3 eV, and an optical one of 0.75 eV. A zero can also be false where the real crystal has a lower symmetry."}, "notes": ["The remaining notes are on the crystal's structure and ground state.", "r²SCAN puts the magnetic metals Cr, Fe and Co too low in energy beside many of their compounds, so one that has been made can seem unstable, most of all where that element is among its competing phases.", "r²SCAN can give a metal moments that are too large, or that the real one lacks, and can choose the wrong order."], "caution": "The crystal's structure or ground state is in some doubt; see the notes after the results.", "structure": {"cell": {"a": 6.323, "c": 4.108}, "sites": [["Sc", "4g", 0.1722, 0.6722, 0], ["Fe", "2b", 0, 0, 0.5], ["Si", "4h", 0.3647, 0.8647, 0.5]], "relaxed_in": "r²SCAN", "starting_structure": "a calculated one from the Alexandria database"}, "values": {"band_gap_eV": 0.0}, "ground_state": {"method": "r²SCAN", "program": "dft", "energy_above_hull_meV_per_atom": 76, "band_gap_eV": 0.0, "magnetic_order": "antiferromagnetic"}, "notes_on_the_results": {"notes": ["The remaining notes are on the crystal's structure and ground state.", "The crystal lies 76 meV per atom above another structure of this formula, one from the Materials Project in space group C2/m.", "In its magnetic order, a distortion strains the crystal by up to 0.2%, which is averaged out in the structure that is given."]}, "run_times": {"this_property": ["HSE06 single point with band energies (20 atoms, 63 k-points, bands at 15 k-points, spin-polarised): 6.4 min on 16 vCPUs (Intel Xeon).", "HSE06 single point (20 atoms, 63 k-points, spin-polarised): 2.0 min on 16 vCPUs (Intel Xeon).", "Together these used 2.2 vCPU-hours."]}}